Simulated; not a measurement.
{"formula": "CaMg30CoO32", "space_group": "P4/mmm", "property": "relaxed structure and formation energy", "method": {"name": "r²SCAN+U (U = 2.3 eV on Co)", "program": "dft", "known_error": "On oxides and halides with a U in our tests, it missed measured formation enthalpies by 0.03 eV per atom and volumes by 1% on average. Its competing phases and elements may have used any of our builds. Put on one zero, their energies agreed within 0.13 meV per atom in nine of ten, but about one magnetic run in fifty ended in another state."}, "notes": ["A learned potential took the relaxation's first steps, and DFT finished it. No distortion of lower symmetry was looked for, except any that an order of spins or orbitals brings, so the crystal may be unstable against one.", "The hull is built from a list of measured and predicted phases of these elements, in the same method. Most of those were relaxed by a learned potential and then loosely by DFT, which in a few left the potential's cell as it was.", "The energies of the metals with a U, and of O₂, F₂ and Cl₂, each have a shift that is fitted to measured formation enthalpies.", "A label such as Mg1 counts that element's sites, in the structure's order.", "The formation energy is relative to fcc Ca, hcp Mg, Co's fitted energy and O₂'s fitted energy.", "In our tests on oxides, the gap in r²SCAN with a U missed measured ones by 0.5 eV on average, and was about as often too wide as too narrow.", "r²SCAN+U can choose the wrong magnetic order, or give one to a crystal that really has none."], "caution": "Some of these results are doubtful; see the notes after them.", "values": {"formation_energy_eV_per_atom": -2.981, "energy_above_hull_meV_per_atom": 17, "band_gap_eV": 3.35, "density_g_per_cm3": 3.67, "volume_Å3_per_atom": 9.46, "magnetic_order": "ferromagnetic", "kind_of_order_is_decided_in_this_method": false, "net_moment_μB_per_formula_unit": 3.0, "dimensions_of_bonding": 3, "is_polar": false, "nearest_neighbours_Å": {"Mg–O": 2.01, "Co–O": 2.02, "Ca–O": 2.21}, "neighbours": {"Ca": "6 O (2 at 2.21 and 4 at 2.22 Å) [CaO₆ octahedron]", "Mg1, Mg2, Mg3, Mg4, Mg6 and Mg7": "6 O at 2.01 to 2.15 Å [MgO₆ octahedron, angles 88 to 94°]", "Mg5 and Mg8": "6 O at 2.09 to 2.14 Å [MgO₆ octahedron, angles 88 to 94°]", "Co": "6 O (2 at 2.02 and 4 at 2.16 Å) [CoO₆ octahedron]", "O1": "1 Co at 2.02 Å, 4 Mg at 2.15 Å and 1 Ca at 2.21 Å", "O2, O3, O6, O7 and O8": "6 Mg at 2.09 to 2.13 Å", "O4": "5 Mg (1 at 2.01 and 4 at 2.14 Å) and 1 Ca at 2.22 Å", "O5": "5 Mg (1 at 2.07, 2 at 2.09 and 2 at 2.12 Å) and 1 Co at 2.16 Å"}, "shortest_distances_of_other_pairs_Å": {"Mg–Mg": 2.95, "Mg–Co": 2.99, "Ca–Mg": 3.03}, "lowest_mixture_of_other_formulas": [{"formula": "MgO", "space_group": "Fm-3m", "share_of_atoms": 0.844, "formation_energy_eV_per_atom": -3.047, "structure_is_from": "the Materials Project"}, {"formula": "Mg3CoO4", "space_group": "Pm-3m", "share_of_atoms": 0.125, "formation_energy_eV_per_atom": -2.597, "structure_is_from": "the Materials Project"}, {"formula": "CaO", "space_group": "Fm-3m", "share_of_atoms": 0.031, "formation_energy_eV_per_atom": -3.293, "structure_is_from": "the Materials Project"}], "energy_above_that_mixture_meV_per_atom": 17}, "structure": {"cell": {"a": 8.463, "c": 8.455}, "sites": [["Ca", "1a", 0, 0, 0], ["Mg", "1c", 0.5, 0.5, 0], ["Mg", "1d", 0.5, 0.5, 0.5], ["Mg", "2e", 0, 0.5, 0.5], ["Mg", "2f", 0, 0.5, 0], ["Mg", "4j", 0.253, 0.253, 0], ["Mg", "4k", 0.25, 0.25, 0.5], ["Mg", "8s", 0.2534, 0, 0.2532], ["Mg", "8t", 0.2503, 0.5, 0.2505], ["Co", "1b", 0, 0, 0.5], ["O", "2g", 0, 0, 0.261], ["O", "2h", 0.5, 0.5, 0.2504], ["O", "4i", 0, 0.5, 0.2518], ["O", "4l", 0.2625, 0, 0], ["O", "4m", 0.2558, 0, 0.5], ["O", "4n", 0.2522, 0.5, 0], ["O", "4o", 0.2509, 0.5, 0.5], ["O", "8r", 0.2497, 0.2497, 0.2501]], "relaxed_in": "r²SCAN+U (U = 2.3 eV on Co)", "before_relaxation": {"source": "a calculated one from the Materials Project", "space_group": "P4/mmm", "cell": {"a": 8.566, "c": 8.545}, "sites": [["Ca", "1a", 0, 0, 0], ["Mg", "1c", 0.5, 0.5, 0], ["Mg", "1d", 0.5, 0.5, 0.5], ["Mg", "2e", 0, 0.5, 0.5], ["Mg", "2f", 0, 0.5, 0], ["Mg", "4j", 0.2529, 0.2529, 0], ["Mg", "4k", 0.2494, 0.2494, 0.5], ["Mg", "8s", 0.2533, 0, 0.2535], ["Mg", "8t", 0.2502, 0.5, 0.2505], ["Co", "1b", 0, 0, 0.5], ["O", "2g", 0, 0, 0.2626], ["O", "2h", 0.5, 0.5, 0.2503], ["O", "4i", 0, 0.5, 0.2517], ["O", "4l", 0.2621, 0, 0], ["O", "4m", 0.2558, 0, 0.5], ["O", "4n", 0.252, 0.5, 0], ["O", "4o", 0.2507, 0.5, 0.5], ["O", "8r", 0.2494, 0.2494, 0.2499]]}}, "notes_on_the_results": {"notes": ["Another state ties with parallel spins, which are shown by convention.", "Through its 6 O, Ca shares edges with 12 Mg, and corners with 4 Mg and 2 Co. Through its 6 O, each Mg shares edges with 0 to 1 Ca, 10 to 12 Mg and 0 to 1 Co, and corners with 0 to 2 Ca, 4 to 6 Mg (Mg–O–Mg 176 to 180°) and 0 to 2 Co. Through its 6 O, Co shares edges with 12 Mg, and corners with 2 Ca and 4 Mg.", "The magnetic order is undecided, since the lowest states are too close to rank with confidence. The spins lie 8.5 Å or more apart and hardly couple, so they would be paramagnetic at all but the lowest temperatures.", "The gap depends on the order: in r²SCAN+U and on the same k-points, another state, with opposed spins and no net moment, has a gap that is 0.19 eV wider.", "Occupations of the d shells' natural orbitals, out of 1 for each spin, with U = 2.3 eV on Co: Co, majority 1.00 × 4, 0.99 and minority 0.99 × 2, 0.15, 0.11, 0.05.", "The electrons with a U may settle in several states, and this is the lowest that a search found in this cell. The orbitals with a U have less symmetry than the starting structure, and the atoms were free to follow.", "Whether the band gap is direct is left open, since the calculated cell is nearly 32 copies of a smaller one, whose bands it folds together."]}, "run_times": {"relaxation_and_ground_state": ["The learned potential PET-OMat, first guess at the structure, which DFT may not use (64 atoms): 8 s on 4 vCPUs (Intel Xeon).", "r²SCAN+U single point (64 atoms, 3×3×3 k-mesh, spin-polarised): 74 s on 16 vCPUs (Intel Xeon).", "r²SCAN+U search for the lowest filling of the orbitals, 2 runs (64 atoms, 4 k-points, spin-polarised, light settings): 2.4 to 15 min each on 4 vCPUs (Intel Xeon).", "r²SCAN+U single point, 11 runs: from 9 s (64 atoms, 16 k-points, light settings) to 51 s (64 atoms, 16 k-points, spin-polarised, light settings) on 16 vCPUs, summing to 6.0 min.", "r²SCAN+U relaxation, 5 runs (spin-polarised): from 46 s (64 atoms, 16 k-points, 4 steps) to 2.5 min (64 atoms, 80 k-points, 2 steps) on 16 vCPUs, summing to 7.7 min.", "r²SCAN+U single point with band energies, 2 runs (64 atoms, 96 k-points, spin-polarised): 64 s (bands at 50 k-points) and 2.2 min (bands at 47 k-points) on 16 vCPUs.", "Together these used 6.0 vCPU-hours."]}}